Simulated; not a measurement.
{"formula": "TlHgSnBr5", "space_group": "C2/c", "property": "Bader charges", "method": {"name": "r²SCAN+rVV10, with Bader's analysis of the density", "program": "our DFT code", "known_error": "In our tests on over 100 crystals, our DFT code's and VASP's mean charges of an element differed by 0.01 e in the median, and by about 0.3 e at most, in perchlorates, where our DFT code's match a calculation with all the electrons."}, "notes": ["Sites are numbered by element in the order of the structure's list, and are given only where an element's atoms differ by 0.05 e or more.", "A Bader charge is not an oxidation state: in a salt it's usually smaller, and in an alloy it also counts how the atoms share the space.", "Our own script averages the atoms' charges, and gives any maximum of the density on a bond between two like atoms of a non-metal or metalloid to those atoms.", "The values leave out spin–orbit coupling.", "The remaining notes are on the crystal's structure and ground state.", "Without spin–orbit coupling, the gap in r²SCAN+rVV10 of a halide of Tl or Pb is typically about 10% too narrow."], "values": {"mean_charges_e": {"Tl": 0.73, "Hg": 0.71, "Sn": 1.21, "Br": -0.53}, "charges_of_unlike_sites_e": {"Br1": -0.62, "Br2": -0.51, "Br3": -0.51}, "mean_basin_volumes_Å3": {"Tl": 33.9, "Hg": 26.5, "Sn": 23.8, "Br": 39.1}}, "structure": {"cell": {"a": 9.4, "b": 12.574, "c": 10.301, "beta": 112.26}, "sites": [["Tl", "4e", 0, 0.3551, 0.25], ["Hg", "4e", 0, 0.6751, 0.25], ["Sn", "4a", 0, 0, 0], ["Br", "4e", 0, 0.1009, 0.25], ["Br", "8f", 0.1356, 0.212, 0.6144], ["Br", "8f", 0.1811, 0.4347, 0.9708]], "relaxed_in": "r²SCAN+rVV10", "starting_structure": "a calculated one from the Alexandria database"}, "ground_state": {"method": "r²SCAN+rVV10", "program": "our DFT code", "energy_above_hull_meV_per_atom": 85, "magnetic_order": "none"}, "run_times": {"this_property": ["Our DFT code, r²SCAN+rVV10 single point with Bader charges (16 atoms, 84 k-points): 23 s on 16 vCPUs (Intel Xeon)."]}}